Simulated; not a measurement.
{"step": "SiF* + H* → HF* + Si*", "face": "Ir(111)", "about": "Part of a network of reactions for the thermal atomic layer deposition of Ir on itself. The slab was cut from the crystal at rev-vdW-DF2's lattice (a = 3.859 Å), and is 11.1 Å thick, with its lowest 67% of atoms held. In rev-vdW-DF2's tests of this slab with Cl, CO and an adatom, a finer k-mesh than the energies' moved an energy of adsorption by up to 0.02 eV (1.0%), a wider cell (where the site was the same) by 0.05 eV (2.3%), and more held layers by 0.06 eV (2.9%), where the percentages are of those energies' mean size.", "method": "Plane-wave PAW DFT in our DFT code. rev-vdW-DF2 made the structures and vibrations, from starts that learned potentials proposed, and r²SCAN+rVV10, optB88-vdW and RPBE are single points on those structures. optB88-vdW is close kin to rev-vdW-DF2, so their agreement shows little, and RPBE has no dispersion, so it binds large fragments too weakly. A star marks what is adsorbed. Each fragment is alone in its cell on a clean face, where a film that grows is crowded and rough. Energies are electronic, with no zero-point energy unless they say so. The slab is Ir96, with its lowest 64 atoms held, in a cell of 1.03 nm² by 27.5 Å, with a dipole correction. Its k-mesh is 2×2 shifted for structures and 3×3 shifted for energies, which are extrapolated from a Gaussian smearing of 0.2 eV. Each energy had a search for lower electronic states. rev-vdW-DF2's also tested for a magnet, and the other methods have spin only where it found one. Wavenumbers are with the slab held still, so by the reduced mass the stretch of a bond to one of its atoms is too low, by up to about half where that atom is much the lighter. Reactants and products are each at their lowest found, and apart, from runs that aren't among those timed here. Atoms count as bonded within 1.22 times the sum of their covalent radii plus 0.1 Å, and hollows of different stacking aren't told apart.", "search": "The learned potential PET-MAD began 18 scans and 40 guesses with the bonds half made, and refined the lowest, which it also tried at 24 other places. Another learned potential climbed from 32 copies of the lowest tops. DFT tried 2 of the lowest paths, and a lower one may exist. Moves between sites and conformers are taken to be faster than the step. One calculator jumped between all these structures, which is the likely cause of any warning on its trajectory's energy.", "known_errors": ["Against 15 barriers of small molecules on Ru, Rh, Ir and NiAl, derived from measurements (three are those of functionals that match molecular beams, one of them RPBE), the mean absolute error was 0.41 eV (46% of the mean size) in rev-vdW-DF2, 0.50 (55%) in r²SCAN+rVV10, 0.35 (39%) in optB88-vdW and 0.16 (18%) in RPBE. On average rev-vdW-DF2 put the 7 from the gas 0.56 eV (77%) too low, the 5 splittings on the surface 0.29 eV (31%) too low and the 3 recombinations 0.28 eV (22%) too high. In rev-vdW-DF2, 29 differences between them of over 0.2 eV (0.87 on average) were 58% off, and 86% had the right sign. So rev-vdW-DF2 missed our pass mark (0.2 eV and 25%, with differences under 50% off and 85% right in sign). RPBE met it. Trends between faces are barely tested. No measured case had a halogen, a precursor or a large ligand, or was on Mo or a silicide.", "A random 162 steps were searched again on PET-MAD alone, about three times as hard and from another seed. In rev-vdW-DF2 its top was over 0.1 eV lower (about 14% of a typical barrier) in 24, and that much higher in 11. Only 10 of the lower ones were converged saddles that lead to the products, and those were at most 0.5 eV lower.", "As a test of the program alone, VASP made r²SCAN+rVV10 single points on the same structures for 1099 steps of smaller fragments without spin. Its barriers differed from our DFT code's by a mean 0.004 eV (0.6% of their mean size), and by at most 0.03."], "outcome": "The top is a saddle that was converged on DFT's forces, with a negative curvature along its mode. DFT relaxations from its two sides gave the structures before and after it. Those could stop at 0.05 eV/Å, so either may be a shelf and no true minimum.", "top_above_the_reactants_eV": {"rev-vdW-DF2": 2.29, "r²SCAN+rVV10": 2.57, "optB88-vdW": 2.34, "RPBE": 2.31, "range": "0.28 eV, 12% of their mean size (0.28 eV without RPBE)"}, "reaction_energy_eV": {"rev-vdW-DF2": 2.05, "r²SCAN+rVV10": 2.34, "optB88-vdW": 2.04, "RPBE": 1.92, "range": "0.42 eV, 20% of their mean size (0.30 eV without RPBE)", "signs": "agree"}, "rates": {"about": "By transition-state theory, at kT/h over the highest in free energy of the top and the two sides, with no tunnelling, diffusion or count of equivalent paths. Where two fragments meet, a constant is per site, and is to be multiplied by both coverages. The adsorbate's atoms vibrate harmonically on a rigid slab, with imaginary modes and those under 50 cm⁻¹ raised to that, which understates the entropy of what is loosely bound.", "°C": [200, 300, 400], "forward": {"rev-vdW-DF2_zero_point_change_to_the_top_eV": -0.07, "rev-vdW-DF2_prefactor_over_the_top_at_300_°C_per_s": "1.1e+13", "log10_rate_constant_per_s": {"rev-vdW-DF2": [-10.7, -6.5, -3.6], "r²SCAN+rVV10": [-13.7, -9.0, -5.7], "optB88-vdW": [-11.2, -7.0, -4.0], "RPBE": [-10.9, -6.7, -3.7], "range": [3.0, 2.5, 2.1], "range_without_RPBE": [3.0, 2.5, 2.1]}}, "backward": {"rev-vdW-DF2_zero_point_change_to_the_top_eV": -0.07, "rev-vdW-DF2_prefactor_over_the_top_at_300_°C_per_s": "2.1e+11", "log10_rate_constant_per_s": {"rev-vdW-DF2": [9.6, 9.8, 10.0], "r²SCAN+rVV10": [9.7, 9.9, 10.1], "optB88-vdW": [9.0, 9.3, 9.6], "RPBE": [8.0, 8.5, 8.9], "range": [1.7, 1.4, 1.2], "range_without_RPBE": [0.7, 0.6, 0.5]}}}, "in_rev-vdW-DF2": {"apart": {"SiF*": "Si to 3 Ir", "H*": "H to 1 Ir", "HF*": "no bond to the slab", "Si*": "Si to 3 Ir"}, "along_the_path": {"before": {"eV_against_the_top_on_the_structures_mesh": -2.24, "parting_F1–Si2_Å": 1.59, "forming_F1–H3_Å": 2.84, "bonded": "Si to 3 Ir; H to 1 Ir"}, "top": {"eV_against_the_top_on_the_structures_mesh": 0.0, "parting_F1–Si2_Å": 2.03, "forming_F1–H3_Å": 1.09, "bonded": "Si to 3 Ir"}, "after": {"eV_against_the_top_on_the_structures_mesh": -0.3, "parting_F1–Si2_Å": 3.45, "forming_F1–H3_Å": 0.95, "bonded": "Si to 3 Ir"}}, "at_the_top": {"bonds_to_the_slab_Å": {"Si2–Ir(s)": [2.32, 2.32, 2.37]}, "own_bonds_Å": {"F1–Si2": 2.03, "F1–H3": 1.09}, "bader_charge_e": 1.12, "bader_charges_e": {"F1": -0.74, "Si2": 1.35, "H3": 0.51}, "work_function_eV": {"clean": 5.75, "with_it": 5.53}, "d_band_centre_of_the_bonded_atoms_when_clean_eV": -2.13, "largest_move_of_a_slab_atom_Å": 0.13, "wavenumbers_cm-1": "596i 45 142 226 262 329 584 642 1532", "structure_Å": "F1 0.00 0.00 3.07; Si2 -1.29 0.76 1.71; H3 0.48 -0.28 2.13; Ir(s) -2.69 -0.10 0.07; Ir(s) 0.20 -0.10 0.08; Ir(s) -1.25 2.40 0.07"}}, "run_times": ["a search for a fragment's poses with the learned potential PET-MAD (98 atoms): 137 s on 16 vCPUs (AMD EPYC).", "a search for a step's saddles with the learned potential PET-MAD (99 atoms): 1,614 s on 16 vCPUs (Intel Xeon).", "rev-vdW-DF2 search for a saddle and its ends in our DFT code, with the learned potential PET-MAD choosing the steps (99 atoms): 816 s on 16 vCPUs (AMD EPYC).", "rev-vdW-DF2 relaxation of a slab in our DFT code (96 atoms): 58 s on 16 vCPUs (AMD EPYC).", "rev-vdW-DF2 single point on a slab in our DFT code, with a search for lower electronic states, 3 runs (96 to 99 atoms): 30 to 457 s each on 16 vCPUs (AMD EPYC).", "r²SCAN+rVV10 single point on a slab in our DFT code, with a search for lower electronic states, 2 runs (96 to 99 atoms): 206 to 301 s each on 16 vCPUs (AMD EPYC, Intel Xeon).", "optB88-vdW single point on a slab in our DFT code, with a search for lower electronic states, 2 runs (96 to 99 atoms): 52 to 66 s each on 16 vCPUs (AMD EPYC).", "RPBE single point on a slab in our DFT code, with a search for lower electronic states, 2 runs (96 to 99 atoms): 39 to 59 s each on 16 vCPUs (AMD EPYC).", "searches for saddles and their ends with a learned potential, and not DFT (99 atoms): 7 s on one shared H100.", "rev-vdW-DF2 force constants of an adsorbate by finite differences in our DFT code (99 atoms): 1,208 s on 16 vCPUs (Intel Xeon)."]}